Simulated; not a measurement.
{"formula": "TlLa2ScO6", "space_group": "P2_1/c", "property": "band gap", "method": {"name": "HSE06, without phonons or spin–orbit coupling, but for the values that name the coupling", "program": "dft", "known_error": "In our tests on crystals other than halides to which it gave 4 to 6 eV, HSE06 missed 14 measured band gaps by 0.4 eV on average, nearly always too narrow, and 28 edges of absorption by as much, either way."}, "notes": ["HSE06's band edges were sought on its k-mesh, at points where the ground state's bands lie at or near their edges, and where its own levels pointed to a narrower gap. So a place that symmetry doesn't fix is usually taken from those bands, and is only rough.", "The change that spin–orbit coupling makes to the gap is from HSE06 made self-consistent with it.", "Coordinates of k are in the reciprocal axes of the conventional cell."], "values": {"band_gap_eV": 4.21, "gap_type": "indirect", "valence_top_at": "zone-boundary point k = (0.5, 0, 0)", "conduction_bottom_at": "Γ", "least_direct_gap_eV": 4.67, "least_direct_gap_at": "near k = (0.37, 0.37, −0.33)", "band_gap_with_spin_orbit_eV": 4.2, "least_direct_gap_with_spin_orbit_eV": 4.67}, "structure": {"cell": {"a": 5.742, "b": 5.98, "c": 10.079, "beta": 124.62}, "sites": [["Tl", "2a", 0, 0, 0], ["La", "4e", 0.2327, 0.0548, 0.7482], ["Sc", "2d", 0.5, 0, 0.5], ["O", "4e", 0.1467, 0.1876, 0.4423], ["O", "4e", 0.2483, 0.7077, 0.4342], ["O", "4e", 0.3783, 0.0493, 0.261]], "relaxed_in": "r²SCAN", "starting_structure": "a calculated one from the Alexandria database"}, "ground_state": {"method": "r²SCAN", "program": "dft", "energy_above_hull_meV_per_atom": 26, "band_gap_eV": 3.2, "band_gap_with_spin_orbit_eV": 3.2, "magnetic_order": "none"}, "run_times": {"this_property": ["HSE06 single point with band energies, 2 runs (20 atoms): 21 s (18 k-points, bands at 2 k-points) and 36 s (24 k-points, bands at 7 k-points) on 16 vCPUs (Intel Xeon).", "HSE06+SOC single point with band energies (20 atoms, 18 k-points, bands at 2 k-points): 2.2 min on 32 vCPUs (Intel Xeon).", "Together these used 85 vCPU-minutes."]}}